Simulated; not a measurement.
{"formula": "Pr2O3", "space_group": "Ia-3", "property": "effective masses", "method": {"name": "r²SCAN without spin–orbit coupling or phonons, as the bare bands' conductivity masses, averaged over each edge's carriers at 300 K", "program": "Our DFT code and BoltzTraP2 26.3.1"}, "notes": ["The distance to the next band is the least at one k-point, among the states within 0.1 eV of the edge.", "Real 4f levels, which are left out, can lie within the gap, and then take the place of a band edge.", "Coordinates of k are in the reciprocal axes of the conventional cell.", "The remaining notes are on the crystal's structure and ground state.", "Pr is calculated as trivalent, with its 4f electrons held in the core, so their moment and levels are left out. Its PAW file is pslibrary's, regenerated with an added f projector that was set by agreement with VASP.", "Pr's filled 4f level can really lie above the anions' bands, and narrow the gap greatly.", "The gap in r²SCAN is usually too narrow, unless a real 4f level lies inside it."], "caution": "Some of these results are doubtful; see the notes after them.", "values": {"electron_mass_mₑ": 0.58, "electron_density_of_states_mass_mₑ": 0.56, "effective_density_of_conduction_states_at_300_K_per_cm3": 1e+19, "conduction_bottom_at": "Γ", "distance_to_the_next_conduction_band_eV": 0.42, "hole_mass_mₑ": 7.3, "hole_density_of_states_mass_mₑ": 16, "effective_density_of_valence_states_at_300_K_per_cm3": 1.6e+21, "valence_top_at": "near k = (0.53, 0, 0)", "distance_to_the_next_valence_band_eV": 0.0}, "structure": {"cell": {"a": 11.264}, "sites": [["Pr", "8a", 0, 0, 0], ["Pr", "24d", 0.2804, 0, 0.25], ["O", "48e", 0.1007, 0.1406, 0.6284]], "relaxed_in": "r²SCAN", "starting_structure": "a calculated one from the Materials Project"}, "ground_state": {"method": "r²SCAN", "program": "our DFT code", "energy_above_hull_meV_per_atom": 0, "magnetic_order_without_4f_moments": "none"}, "notes_on_the_results": {"on_the_method": {"known_error": "We have no test on bands as narrow as its holes', whose masses depend strongly on the functional, and whose real carriers often hop as small polarons."}}, "run_times": {"this_property": ["Our DFT code, r²SCAN single point with band energies, 6 runs (40 atoms, 3×3×3 k-mesh): from 12 s (bands at 11 k-points) to 1.7 min (bands at 320 k-points) on 16 vCPUs (AMD EPYC), summing to 5.2 min.", "BoltzTraP2, band interpolation and Boltzmann transport (40 atoms, 23 bands, 179 irreducible k-points): 15 s on 4 vCPUs (AMD EPYC).", "Together these used 85 vCPU-minutes."]}}